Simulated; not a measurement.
{"formula": "LiBr", "space_group": "Fm-3m", "property": "relaxed structure and ground state", "method": {"name": "r²SCAN", "program": "dft", "in_general": "The crystal is relaxed with density functional theory in a plane-wave PAW code, using r²SCAN, a meta-GGA functional, with spin. DFT starts from a learned potential's guess (PET-MAD or PET-OMat) where that lies near the starting structure, and from the starting structure too where the guess goes far. A few collinear magnetic orders are tried wherever a moment survives, and the relaxation keeps the starting symmetry unless such an order lowers it. All this is at 0 K, for perfectly ordered crystals, without zero-point energy, spin–orbit coupling, a Hubbard U or long-range dispersion forces."}, "structure": {"cell": {"a": 5.481}, "sites": [["Li", "4a", 0, 0, 0], ["Br", "4b", 0.5, 0.5, 0.5]], "relaxed_in": "r²SCAN", "starting_structure": "a measured one from the Crystallography Open Database", "before_relaxation": {"space_group": "Fm-3m", "cell": {"a": 5.501}, "sites": [["Li", "4a", 0, 0, 0], ["Br", "4b", 0.5, 0.5, 0.5]]}}, "values": {"volume_Å3_per_atom": 20.58, "density_g_per_cm3": 3.5, "formation_energy_eV_per_atom": -1.736, "cohesive_energy_eV_per_atom": 3.19, "band_gap_eV": 5.87, "least_direct_gap_eV": 5.87, "magnetic_order": "none"}, "measured": ["Measured at an unlisted temperature: a = 5.501 Å (Wyckoff, Crystal Structures, volume 1, 1963; COD 9008664). The relaxed volume is 1.1% smaller."], "notes_on_the_results": {"notes": ["Relaxed LiBr: space group Fm-3m, 2 atoms in the primitive cell, 20.58 Å³ per atom, 3.50 g/cm³", "Neighbours: Li has 6 Br at 2.74 Å [LiBr₆ octahedron]. Br has 6 Li at 2.74 Å. The shortest Li–Li distance is 3.88 Å.", "Formation energy: −1.736 eV per atom, from bcc Li (space group Im-3m) and solid Br₂ (space group Cmce).", "Magnetism: no moments survive from a start with parallel spins.", "Band gap (r²SCAN): 5.87 eV, direct, at Γ. The valence bands are as high at a point near k = (0.12, 0.12, 0), to within 0.01 eV. Here k is in the reciprocal axes of the conventional cell."]}, "run_times": {"this_calculation": ["r²SCAN single point, 2 runs (2 atoms): 1 s (6×6×6 k-mesh, spin-polarised) and 1 s (1,024 k-points) on 4 vCPUs (Intel Xeon 6975P-C).", "r²SCAN relaxation (2 atoms, 6×6×6 k-mesh, 3 steps): 2 s on 4 vCPUs (Intel Xeon 6975P-C).", "r²SCAN single point with band energies, 2 runs (2 atoms, 6×6×6 k-mesh): 1 s (bands at 69 k-points) and 1 s (bands at 9 k-points) on 4 vCPUs (Intel Xeon 6975P-C).", "Together these used 24 vCPU-seconds."]}}